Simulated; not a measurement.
{"formula": "CuInSe2", "space_group": "P-4m2", "property": "orbital make-up of the electronic states", "method": {"name": "r²SCAN+rVV10, with Löwdin's projections of the states", "program": "our DFT code", "known_error": "In our tests on 61 crystals, our DFT code and VASP agreed within 0.05 eV on a centre and 1 point on a share nine times in ten, but another choice of orbitals often changes a share by 10 to 60% of itself, and typically moves a centre by 0.1 eV, or by 0.3 for an early metal's d and 0.7 for a metal's p."}, "notes": ["Our DFT code projects the states on free atoms' orbitals, made orthogonal by Löwdin's method, and our own script averages over energy, so counts and shares are approximate.", "A shell's centre is the mean energy of the middle 80% of its filled states, over all its element's atoms, and its marks are the means around their 10% and 90% points. Its count includes its share of the bonds, so a formally empty shell has one too.", "Energies are from the Fermi level, and states are counted down to −12 eV, or −17 for In 5s, In 5p and Se 4p. A shell may have gaps between its marks, so its centre is a mean and needn't be a level. Weight in a distant band can pull a mark far out, and the centre too.", "Densities of states are of both spins, and are converged to about 5%, except beside narrow peaks and in dips. Those at the Fermi level are averaged over about 0.1 eV, so beside a steep edge they take in its tail.", "The rest of the states lies in shells that aren't named, such as most elements' outer s, or in no orbital, as between the atoms. Most metals' empty p shells aren't projected on, so their neighbours' counts and shares take in part of that weight.", "These states are calculated without spin–orbit coupling, which would split In 5p and Se 4p.", "The remaining notes are on the crystal's structure and ground state.", "r²SCAN+rVV10 puts Cu's and Ag's filled d levels too high, so such a compound's gap is typically 0.6 to 1.1 eV too narrow, and can close."], "caution": "Some of these results are doubtful; see the notes after them.", "values": {"filled_shells": {"Cu 3d": {"electrons_per_atom": 9.8, "centre_eV": -1.86, "lower_mark_eV": -3.6, "upper_mark_eV": -0.8}, "In 5s": {"electrons_per_atom": 1.1, "centre_eV": -6.69, "lower_mark_eV": -12.6, "upper_mark_eV": -2.9}, "In 5p": {"electrons_per_atom": 1.6, "centre_eV": null, "lower_mark_eV": null, "upper_mark_eV": -1.7}, "Se 4p": {"electrons_per_atom": 4.7, "centre_eV": -3.75, "lower_mark_eV": -6.0, "upper_mark_eV": -1.0}}, "states_at_the_fermi_level_per_eV_per_atom": 0.003, "mean_states_per_eV_per_atom_in_ranges_from_the_fermi_level": {"−1.5 to 0 eV": 0.83, "−0.3 to 0 eV": 0.18, "0 to 0.3 eV": 0.001, "0 to 1.5 eV": 0.059}, "shares_at_the_fermi_level_percent": {"Se 4p": 51, "Cu 3d": 45, "In 5p": 1, "the rest": 3}, "states_at_the_fermi_level_per_eV_per_atom_of_its_element": {"Cu 3d": 0.005, "In 5s": 0.0, "In 5p": 0.0, "Se 4p": 0.003}}, "structure": {"cell": {"a": 4.104, "c": 5.751}, "sites": [["Cu", "1a", 0, 0, 0], ["In", "1c", 0.5, 0.5, 0.5], ["Se", "2g", 0, 0.5, 0.2197]], "relaxed_in": "r²SCAN+rVV10", "starting_structure": "a calculated one from the Alexandria database"}, "ground_state": {"method": "r²SCAN+rVV10", "program": "our DFT code", "energy_above_hull_meV_per_atom": 0, "magnetic_order": "none"}, "notes_on_the_results": {"notes": ["Part of In 5p lies far down, among the s bands, which pull its lower mark down to −13.8 eV, and can pull its centre too, which comes out at −6.05 eV, so neither is given as a value.", "Averaged over about 0.1 eV, the curve that gives the ranges' means has 0.039 at its own Fermi level, so the figures at the Fermi level depend much on how the states are smeared and sampled.", "Within 1.5 eV of the Fermi level the density of states, per eV and atom and averaged over about 0.1 eV, is highest (1.46) at the lower end of that range. Unaveraged, it is under 0.002, as in a gap or a very light band, from about +0.01 to +0.36 eV."]}, "run_times": {"this_property": ["Our DFT code, r²SCAN+rVV10 single point with density of states (4 atoms, 486 k-points, 3,072-point k-mesh for the density of states): 24 s on 4 vCPUs (AMD EPYC)."]}}